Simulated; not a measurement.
{"formula": "Ba2LuCmO6", "space_group": "Fm-3m", "property": "electric field gradients and quadrupole couplings", "method": {"name": "r²SCAN", "program": "dft", "known_error": "In our tests on 74 crystals, none a known magnet or with a U, 83 quadrupole couplings lay typically 10% from the measured ones, but small ones can be far off, and in four salts with nearly degenerate d orbitals Fe's Mössbauer splittings were mostly 1.6 to 3 times too large."}, "notes": ["The gradients are for atoms at rest. Vzz is the tensor's principal value of largest size. A coupling is the size of eQVzz/h, for the isotope's tabulated quadrupole moment Q (Stone, IAEA, INDC(NDS)-0833, 2021).", "Spin–orbit coupling is left out, which can move the gradients at and beside Lu and Cm. In our tests it moved some heavy elements' by next to nothing, and Bi's in Bi₂Se₃ by over half.", "The gradients are those of the magnetic state, whose order, uneven filling of the orbitals or slight distortion can give a site a gradient or an asymmetry that the structure's symmetry forbids. Where it makes a site's atoms differ, the largest is given. An NQR line leaves out the hyperfine field of that order, which would split it.", "The remaining notes are on the crystal's structure and ground state.", "Nearly all the compounds of Cm from which the hull is built are copies of like elements' compounds, so a missing competing phase is likelier than usual.", "A partly filled 5f shell has several states in r²SCAN, and a calculation can end in one that is up to 0.1 eV per atom above the lowest, with another gap and another ranking of the magnetic orders.", "The ground state's moments on curium are the spins alone, without the orbital moments that spin–orbit coupling brings. The real moments on curium, and their order, may be quite different, or they may vanish.", "r²SCAN can choose the wrong magnetic order in a metal."], "caution": "The crystal's structure or ground state is in some doubt; see the notes after the results.", "values": {"sites": {"Ba": {"Vzz_1e21_V_per_m2": 0.0}, "Lu": {"Vzz_1e21_V_per_m2": 0.0}, "Cm": {"Vzz_1e21_V_per_m2": 0.0}, "O": {"Vzz_1e21_V_per_m2": 3.1, "asymmetry": 0.0, "Vzz_axis": "along ⟨100⟩ (along its bonds to Cm and Lu)", "isotope": "17O", "quadrupole_coupling_size_MHz": 1.92, "highest_NQR_line_MHz": 0.576}}}, "structure": {"cell": {"a": 8.626}, "sites": [["Ba", "8c", 0.25, 0.25, 0.25], ["Lu", "4a", 0, 0, 0], ["Cm", "4b", 0.5, 0.5, 0.5], ["O", "24e", 0.251, 0, 0]], "relaxed_in": "r²SCAN", "starting_structure": "a guess, made by putting other elements into another crystal's structure, with its cell estimated from like compounds, by learned potentials and a fit to DFT's volumes"}, "ground_state": {"method": "r²SCAN", "program": "dft", "energy_above_hull_meV_per_atom": 10, "magnetic_order": "ferromagnetic", "kind_of_order_is_decided_in_this_method": false}, "notes_on_the_results": {"notes": ["Among the atoms of O, Vzz lies along 3 different directions.", "By Löwdin's projections, O's p orbital along the axis of Vzz holds 1.53 electrons, and the two across it 1.67 each on average. These counts move charge from anions to cations, so they compare only between sites with like neighbours, and to about 0.03 electron. In our tests an imbalance of under 0.2 electron followed the gradient poorly.", "The remaining notes are on the crystal's structure and ground state.", "The magnetic order is undecided, since the lowest states are too close to rank with confidence.", "r²SCAN puts the filled 5f levels of curium too high and the empty ones too low, which can close a gap, and then makes its magnetic order unreliable. Such salts are usually insulators, so the real crystal may well have a gap."]}, "run_times": {"this_property": ["r²SCAN single point with electric field gradients, 2 runs (10 atoms, spin-polarised): 24 s (11×11×11 k-mesh) and 32 s (14×14×14 k-mesh) on 16 vCPUs (Intel Xeon).", "r²SCAN single point (10 atoms, 8×8×8 k-mesh, spin-polarised): 84 s on 4 vCPUs (Intel Xeon).", "Together these used 21 vCPU-minutes."]}}